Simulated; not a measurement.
{"formula": "In4Bi", "space_group": "Cmce", "property": "electric field gradients and quadrupole couplings", "method": {"name": "r²SCAN+rVV10", "program": "dft", "known_error": "In our tests on 74 crystals, 83 quadrupole couplings of various elements lay typically 10% from the measured ones, and within 25% four times in five, though small ones can be far off."}, "notes": ["The gradients are for atoms at rest. Vzz is the tensor's principal value of largest size. A coupling is the size of eQVzz/h, for the isotope's tabulated quadrupole moment Q (Stone, IAEA, INDC(NDS)-0833, 2021, and for Bi arXiv:2503.19488). The gradients are calculated with harder PAW data than usual, which can change the gradients at elements other than Bi by about a tenth.", "Spin–orbit coupling is left out, which can move the gradients at and beside In and Bi. In our tests it moved some heavy elements' by next to nothing, and Bi's in Bi₂Se₃ by over half."], "caution": "Some of these results are doubtful; see the notes after them.", "values": {"sites": {"In": {"Vzz_1e21_V_per_m2": -3.34, "asymmetry": 0.7, "isotope": "115In", "quadrupole_coupling_size_MHz": 62.4, "highest_NQR_line_MHz": 9.96}, "Bi": {"Vzz_1e21_V_per_m2": 28.7, "asymmetry": 0.29, "Vzz_axis": "along a", "isotope": "209Bi", "quadrupole_coupling_size_MHz": 293, "highest_NQR_line_MHz": 48.5}}}, "structure": {"cell": {"a": 14.518, "b": 6.354, "c": 6.256}, "sites": [["In", "16g", 0.1514, 0.1756, 0.3281], ["Bi", "4a", 0, 0, 0]], "relaxed_in": "r²SCAN+rVV10", "starting_structure": "a calculated one from the Alexandria database"}, "ground_state": {"method": "r²SCAN+rVV10", "program": "dft", "energy_above_hull_meV_per_atom": 37, "magnetic_order": "none"}, "notes_on_the_results": {"notes": ["By Löwdin's projections, Bi's p orbital along the axis of Vzz holds 0.95 electrons, and the two across it 1.09 each on average. These counts move charge from anions to cations, so they compare only between sites with like neighbours, and to about 0.03 electron. In our tests an imbalance of under 0.2 electron followed the gradient poorly.", "At In, a coarser mesh of k-points may change the gradient by up to a quarter, or by 0.04 × 10²¹ V/m² where it is small.", "The remaining notes are on the crystal's structure and ground state.", "The crystal's relaxation moved far from the starting structure."]}, "run_times": {"this_property": ["r²SCAN+rVV10 single point with electric field gradients, 2 runs (10 atoms, 800 eV cutoff): 53 s (600 k-points) and 97 s (1,440 k-points) on 16 vCPUs (Intel Xeon).", "r²SCAN+rVV10 single point (10 atoms, 320 k-points): 25 s on 16 vCPUs (Intel Xeon).", "Together these used 47 vCPU-minutes."]}}